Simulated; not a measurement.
{"formula": "Sc4ZrIn5", "space_group": "P4/mmm", "property": "electric field gradients and quadrupole couplings", "method": {"name": "r²SCAN", "program": "dft", "known_error": "In our tests on 74 crystals, none a known magnet or with a U, 83 quadrupole couplings lay typically 10% from the measured ones, but small ones can be far off, and in four salts with nearly degenerate d orbitals Fe's Mössbauer splittings were mostly 1.6 to 3 times too large."}, "notes": ["The gradients are for atoms at rest. Vzz is the tensor's principal value of largest size. A coupling is the size of eQVzz/h, for the isotope's tabulated quadrupole moment Q (Stone, IAEA, INDC(NDS)-0833, 2021). A site's number counts its element's sites in the structure's order.", "Spin–orbit coupling is left out, which can move the gradients at and beside In. In our tests it moved some heavy elements' by next to nothing, and Bi's in Bi₂Se₃ by over half.", "The gradients are those of the magnetic state, whose order, uneven filling of the orbitals or slight distortion can give a site a gradient or an asymmetry that the structure's symmetry forbids. Where it makes a site's atoms differ, the largest is given. An NQR line leaves out the hyperfine field of that order, which would split it.", "The remaining notes are on the crystal's structure and ground state.", "r²SCAN can give a metal moments that are too large, or that the real one lacks, and can choose the wrong order."], "caution": "Some of these results are doubtful; see the notes after them.", "values": {"sites": {"Sc1": {"Vzz_1e21_V_per_m2": 1.13, "asymmetry": 0.0, "isotope": "45Sc", "quadrupole_coupling_size_MHz": 6.0, "highest_NQR_line_MHz": 1.29}, "Sc2": {"Vzz_1e21_V_per_m2": 1.12, "asymmetry": 0.0, "isotope": "45Sc", "quadrupole_coupling_size_MHz": 5.96, "highest_NQR_line_MHz": 1.28}, "Zr": {"Vzz_1e21_V_per_m2": 5.16, "asymmetry": 0.0, "isotope": "91Zr", "quadrupole_coupling_size_MHz": 22.0, "highest_NQR_line_MHz": 6.59}, "In1": {"Vzz_1e21_V_per_m2": -14.3, "asymmetry": 0.0, "Vzz_axis": "along c", "isotope": "115In", "quadrupole_coupling_size_MHz": 267, "highest_NQR_line_MHz": 44.5}, "In2": {"Vzz_1e21_V_per_m2": -13.9, "asymmetry": 0.0, "Vzz_axis": "along c", "isotope": "115In", "quadrupole_coupling_size_MHz": 260, "highest_NQR_line_MHz": 43.3}, "In3": {"Vzz_1e21_V_per_m2": -14.1, "asymmetry": 0.0, "Vzz_axis": "along c", "isotope": "115In", "quadrupole_coupling_size_MHz": 264, "highest_NQR_line_MHz": 43.9}}}, "structure": {"cell": {"a": 3.177, "c": 21.961}, "sites": [["Sc", "2g", 0, 0, 0.1994], ["Sc", "2g", 0, 0, 0.3998], ["Zr", "1a", 0, 0, 0], ["In", "1d", 0.5, 0.5, 0.5], ["In", "2h", 0.5, 0.5, 0.1003], ["In", "2h", 0.5, 0.5, 0.3]], "relaxed_in": "r²SCAN", "starting_structure": "a calculated one from the Alexandria database"}, "ground_state": {"method": "r²SCAN", "program": "dft", "energy_above_hull_meV_per_atom": 0, "magnetic_order": "antiferromagnetic", "kind_of_order_is_decided_in_this_method": false}, "notes_on_the_results": {"notes": ["By Löwdin's projections, In1's p orbital along the axis of Vzz holds 1.05 electrons, and the two across it 0.76 each on average; In2's p orbital along the axis of Vzz holds 1.00 electrons, and the two across it 0.74 each on average; In3's p orbital along the axis of Vzz holds 1.04 electrons, and the two across it 0.76 each on average. These counts move charge from anions to cations, so they compare only between sites with like neighbours, and to about 0.03 electron. In our tests such counts followed large changes of a gradient, but not always those of about 10%.", "At Sc1, Sc2 and Zr, a coarser mesh of k-points may change the gradient by up to a quarter, or by 0.04 × 10²¹ V/m² where it is small.", "The remaining notes are on the crystal's structure and ground state.", "The magnetic order is undecided, since the lowest states are too close to rank with confidence."]}, "run_times": {"this_property": ["r²SCAN single point with electric field gradients, 2 runs (10 atoms, spin-polarised): 58 s (784 k-points) and 1.8 min (1,944 k-points) on 16 vCPUs (AMD EPYC).", "r²SCAN single point (10 atoms, 484 k-points, spin-polarised): 25 s on 16 vCPUs (AMD EPYC).", "Together these used 50 vCPU-minutes."]}}